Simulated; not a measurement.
{"title": "First ligand exchange, on α-cristobalite SiO₂(101) with 4.9 NH₂ per nm²: AlMe₃ monomer binds at N–H and loses Me as CH₄", "sort": "first ligand exchange", "process": "Steps of this sort occur in a precursor's half-cycle of atomic layer deposition. These molecules and this surface are one of many combinations that were calculated for comparison, and need not be a working process.", "equation": "N–H* + AlMe₃ → N–AlMe₂* + CH₄", "notation": "A star marks what is bound to the surface. Me is methyl. AlMe₃ arrives as a monomer. Such compounds can form dimers or chains, and the energies leave out what it takes to part those.", "surface": "α-cristobalite SiO₂(101) with 4.9 NH₂ per nm²", "molecules": ["AlMe₃, trimethylaluminium (TMA)", "CH₄, methane"], "series": [{"series": "on several surfaces: AlMe₃ monomer binds at X–H and loses Me as CH₄", "what_changes": "the surface", "here": "α-cristobalite SiO₂(101) with 4.9 NH₂ per nm²"}, {"series": "on α-cristobalite SiO₂(101) with 4.9 NH₂ per nm²: MMe₃ binds at N–H and loses Me as CH₄", "what_changes": "the central atom M", "here": "Al (monomer)"}, {"series": "on α-cristobalite SiO₂(101) with 4.9 NH₂ per nm²: AlL₃ binds at N–H and loses L as HL", "what_changes": "the ligand L", "here": "Me (monomer)"}, {"series": "on α-cristobalite SiO₂(101) with 4.9 NH₂ per nm²: a precursor of Al binds at N–H and loses Me as CH₄", "what_changes": "the rest of the precursor", "here": "AlMe₃ monomer"}], "method": {"slab": "The slab was cut from the bulk crystal, with two sheets of tetrahedra. Its lowest layers are held at the bulk's places, and their cut bonds are capped with H. Its top was annealed with the learned potential PET-MAD-S 1.6, and r²SCAN+rVV10 then chose among several forms. The cell has r²SCAN+rVV10's own lattice constants. Its top sheet keeps the crystal's tilts. In r²SCAN+rVV10 another pattern of tilts is lower, by 9 meV for each NH₂. For this record DFT relaxed all but the 40 held atoms of the slab's 120 (Si₃₂N₈H₂₄O₅₆), in a periodic cell of 12.86 by 12.86 Å at 99° (1.63 nm²) that is 25 Å high. Any DFT that went into making the slab beforehand, as for its lattice constants, was done in our DFT code, another plane-wave PAW code.", "dft": "Plane-wave PAW DFT in VASP 6.6.1, with a cutoff of 500 eV, the Γ point alone, Gaussian smearing of 0.01 eV and a dipole correction. Each gas is one molecule in a box, at the same cutoff. The PAW datasets are VASP's Al, C_GW_new, H_GW, N_GW_new, O_GW_new and Si, whose projectors are applied in real space on slabs. Structures were converged on r²SCAN+rVV10's own forces, to 0.03 eV/Å unless a doubt says otherwise, by our optimiser, in which a learned potential only chooses the next point. Each energy is then a single point from a fresh start, with its total moment held at a whole number. Where a closed shell on a slab had orbitals that polarise easily, or a narrow gap, a start with opposed moments was tried too, and a triplet if that won, if the gap was narrow or, in r²SCAN+rVV10, if one atom had filled and empty levels close together. A molecule with a small gap was tried at other total moments. Other methods began from r²SCAN+rVV10's moments, and on a slab kept an open shell's total. The lowest state is given, and that search can miss a lower one. The values in HSE06-D3(BJ), rev-vdW-DF2 and RPBE are such single points on r²SCAN+rVV10's structures, and not those methods' own minima or saddles. RPBE has no dispersion term, so can put a state that dispersion binds, as it does a large adsorbed molecule, far too high. Short launches in RPBE start each run, seed its spins, and print the charges of r²SCAN+rVV10's orbitals, which they then hold still. Their energies and forces, of which VASP can warn, aren't used.", "search": "Paths were searched with the potential PET-MAD (PET-MAD-S 1.6, learned from r²SCAN without spin), with D3(BJ) added. From 16 choices of reacting atoms it relaxed 220 poses with the bonds half made, tried to climb from 32 of them to saddles, and drove the bonds from 20 other starts, and found 49 paths, repeats included. The choices were of these sorts: at an NH₂ bonded to one Si, with that group's own hydrogen; at an NH₂ bonded to one Si, with the proton of a neighbour, an NH₂ bonded to one Si; at an NH₂ bonded to one Si, with that group's own hydrogen, from a start that also touches an NH₂ bonded to one Si. A second learned potential made 192 further searches for saddles and relaxed 200 poses of the adsorbed gas. The path that is given began as the second potential's proposal. 10 of the lowest paths were then tried in DFT. The record gives one that runs downhill from the gas if there is one, and otherwise the lowest, preferring those without side reactions. Each saddle has a negative curvature in DFT, and was followed down on both sides. A lower path, or another reaction altogether, may exist. Any barrier between the gas and the path's start wasn't searched for in DFT.", "clusters": "A value “on a cluster” is the slab's in HSE06-D3(BJ), plus the named method's less HSE06-D3(BJ)'s on C3H24AlN3Si3, which is cut from each structure around the reacting atoms, with H on its 9 cut bonds. A gas is its own cluster. Those runs are PySCF's, all-electron and scalar-relativistic (X2C), with density fitting and no counterpoise correction. The functionals are in x2c-TZVPPall with added diffuse functions, and the VV10 and rVV10 terms are evaluated on densities that were converged without them. CCSD(T) is on restricted Hartree–Fock orbitals in x2c-TZVPPall, with a frozen core, and without the empty natural orbitals that MP2 and HSE06 hardly fill. MP2 adds those orbitals and the step to x2c-QZVPPall with diffuse functions, without extrapolating. Whatever the cluster leaves out, such as most of a molecule's binding by dispersion, stays the hybrid's. As a test of the cut, the change from r²SCAN+rVV10 to HSE06-D3(BJ) in the barrier differs by 0.00 eV between cluster and slab, or 0% of that value. In six other cases, ωB97M-V's values on a cluster lay a mean 0.07 eV (6%) from its values on the whole slab in our DFT code, mostly binding more, and 0.19 eV (25%) for one adsorption.", "zero_point_terms": "They are harmonic, from the vibrations of 15 atoms at and around the reacting bonds, with all the others held. Each is for r²SCAN+rVV10's own states, and needn't suit a method whose value is between others. None is given for a value whose free molecule isn't wholly among those atoms. DFT's are from central differences of 0.03 Å, which soften the turning of an X–H, so that a free H₂'s or HF's reads up to about 200i cm⁻¹. "}, "known_errors": ["This sort of step missed our check against measurements. Against 4 measured apparent activation energies, of silanes with silica's OH and of water with Al–CH₃, with zero-point terms added, r²SCAN+rVV10 was off by 0.27 eV on average (31% of their mean size), and too low in 2. On the same structures the error was 0.26 eV (30%) in HSE06-D3(BJ), 0.28 eV (33%) in rev-vdW-DF2, 0.48 eV (56%) in RPBE. Of 5 differences over 0.3 eV between those cases, r²SCAN+rVV10 had the right sign in 3, and was off by 0.45 eV (55%) on average. One reference was measured in supercritical CO₂, and one is our slope through two measured rates. No barrier of a metal precursor, or on a nitride, was checked. As a rough test of energies, one molecule's ligand exchanges in r²SCAN+rVV10 released this share of a whole cycle's measured heat, which includes the film's condensation: 72% for Al₂O₃. These checks, and any counts of repeated searches, are from calculations in our DFT code, another code. On our DFT code's structures for 81 cases, VASP's barriers and energies differed from that code's by a mean 0.016 eV in r²SCAN+rVV10 (1.4% of their mean size), by 0.009 eV or less in HSE06-D3(BJ) and RPBE (under 1%), and by 0.031 eV in rev-vdW-DF2 (3%). In the 38 quickest of 64 cases that were repeated whole, r²SCAN+rVV10's values differed by a median 0.013 eV (1%). But three of those searches ended with another path or site, and had values up to fourfold, or 1.5 eV, apart.", "In 97 random steps of this kind, searched with one potential, a second search with twice the tries found a path more than 0.1 eV lower, or one with no barrier, in 16, where barriers averaged 0.9 eV. Three slower ones hadn't ended, and neither search can find a mechanism that wasn't among its routes.", "In our DFT code, a finer k-mesh moved barriers and reaction energies by under 0.01 eV on average (under 1%), and by 0.17 eV at most.", "Energies are electronic ones, extrapolated to no smearing, with no zero-point, thermal or entropy terms and no spin–orbit coupling. They hold for this slab and coverage, and the slab's size wasn't varied for this case."], "reacting_bonds": {"site_and_mechanism": "at an NH₂ bonded to one Si, with that group's own hydrogen, from a start that also touches an NH₂ bonded to one Si (as the search began, since a pair that it drew together doesn't meet on the path)", "bonds_to_form": ["H117–C126", "Al121–N109"], "bonds_to_break": ["N109–H117", "Al121–C126"], "pairs_that_the_search_drew_together": ["Al121–N97"]}, "outcome": "One saddle was found on the path.", "values": [{"quantity": "barrier", "definition": "The energy of the saddle less that of the adsorbed complex. The path itself starts 0.36 eV above the latter, and no barrier between those two was calculated.", "eV": {"r²SCAN+rVV10": 1.19, "CCSD(T) on a cluster": 1.41, "HSE06-D3(BJ)": 1.26, "rev-vdW-DF2": 1.17, "RPBE": 1.18, "ωB97M-V on a cluster": 1.4}, "agreement": "The slab's 3 methods with dispersion span 0.09 eV, or 8% of r²SCAN+rVV10's value.", "zero_point_term_to_add_eV": {"r²SCAN+rVV10": -0.08}}, {"quantity": "saddle's energy from the gas", "definition": "The energy of the saddle less that of the reactants apart. It's negative where the saddle lies below the gas's level.", "eV": {"r²SCAN+rVV10": -0.37, "CCSD(T) on a cluster": -0.16, "HSE06-D3(BJ)": -0.31, "rev-vdW-DF2": -0.24, "RPBE": 0.54, "ωB97M-V on a cluster": -0.14}, "agreement": "The slab's 3 methods with dispersion agree on the sign, and span 0.13 eV, or 35% of r²SCAN+rVV10's value. RPBE, without dispersion, has the opposite sign to r²SCAN+rVV10."}, {"quantity": "reverse barrier", "definition": "The energy of the saddle less that of the path's end.", "eV": {"r²SCAN+rVV10": 1.39, "CCSD(T) on a cluster": 1.62, "HSE06-D3(BJ)": 1.42, "rev-vdW-DF2": 1.39, "RPBE": 1.27, "ωB97M-V on a cluster": 1.59}, "agreement": "The slab's 3 methods with dispersion span 0.03 eV, or 2% of r²SCAN+rVV10's value.", "zero_point_term_to_add_eV": {"r²SCAN+rVV10": -0.09}}, {"quantity": "adsorption energy", "definition": "The energy of the adsorbed complex less that of the reactants apart. It's negative where the gas binds, before it reacts. Only places near the reacting sites were searched.", "eV": {"r²SCAN+rVV10": -1.56, "CCSD(T) on a cluster": -1.58, "HSE06-D3(BJ)": -1.57, "rev-vdW-DF2": -1.41, "RPBE": -0.64, "ωB97M-V on a cluster": -1.55}, "agreement": "The slab's 3 methods with dispersion agree on the sign, and span 0.16 eV, or 10% of r²SCAN+rVV10's value. RPBE, without dispersion, has the same sign as r²SCAN+rVV10."}, {"quantity": "reaction energy", "definition": "The energy of the products apart less that of the reactants apart. It's negative where the step releases energy. The surface after was relaxed from this path's end, and may not be in its lowest form.", "eV": {"r²SCAN+rVV10": -1.55, "CCSD(T) on a cluster": -1.57, "HSE06-D3(BJ)": -1.5, "rev-vdW-DF2": -1.44, "RPBE": -0.88, "ωB97M-V on a cluster": -1.53}, "agreement": "The slab's 3 methods with dispersion agree on the sign, and span 0.11 eV, or 7% of r²SCAN+rVV10's value. RPBE, without dispersion, has the same sign as r²SCAN+rVV10."}, {"quantity": "reaction energy to the lowest product found", "definition": "The same equation's energy, to the lowest product of a separate search over sites and conformers, which a learned potential proposed and DFT relaxed. No path to that product was calculated. This case's series take this value. Its route or site, before it relaxed: at an NH₂ bonded to one Si, with that group's own hydrogen, from a start that also touches an NH₂ bonded to one Si. In it N99 is bonded to H107, H103, Si75 and Al121; N112 is bonded to H116, Si84 and Al121; Al121 is bonded to N112, C130, C122 and N99.", "eV": {"r²SCAN+rVV10": -2.19, "HSE06-D3(BJ)": -2.11, "rev-vdW-DF2": -2.02, "RPBE": -1.4}, "agreement": "The slab's 3 methods with dispersion agree on the sign, and span 0.17 eV, or 8% of r²SCAN+rVV10's value. RPBE, without dispersion, has the same sign as r²SCAN+rVV10."}, {"quantity": "reaction energy before anything leaves", "definition": "The energy of the path's end less that of the reactants apart.", "eV": {"r²SCAN+rVV10": -1.76, "CCSD(T) on a cluster": -1.78, "HSE06-D3(BJ)": -1.72, "rev-vdW-DF2": -1.64, "RPBE": -0.72, "ωB97M-V on a cluster": -1.74}, "agreement": "The slab's 3 methods with dispersion agree on the sign, and span 0.12 eV, or 7% of r²SCAN+rVV10's value. RPBE, without dispersion, has the same sign as r²SCAN+rVV10."}, {"quantity": "desorption energy of what leaves", "definition": "The energy of the products apart less that of the path's end. It includes the surface's relaxation afterwards, and no barrier to it was searched for.", "eV": {"r²SCAN+rVV10": 0.21, "CCSD(T) on a cluster": 0.21, "HSE06-D3(BJ)": 0.22, "rev-vdW-DF2": 0.2, "RPBE": -0.16, "ωB97M-V on a cluster": 0.21}, "agreement": "The slab's 3 methods with dispersion agree on the sign, and span 0.02 eV, or 10% of r²SCAN+rVV10's value. RPBE, without dispersion, has the opposite sign to r²SCAN+rVV10.", "zero_point_term_to_add_eV": {"r²SCAN+rVV10": -0.03}}], "rate_constants": {"about": "log₁₀ of rates in s⁻¹ over one saddle at one site, by harmonic transition-state theory. Each takes its method's energies, and r²SCAN+rVV10's quantum vibrations of the atoms that the zero-point terms cover, with those under 50 cm⁻¹ raised to that. The spread is that of the methods with dispersion. It isn't the whole error, since tunnelling, other paths, anharmonic motion and the other atoms' entropy are left out. None is given where a barrier is too low for the theory, or from a molecule that the method binds by under 3kT. They haven't been checked against measurements, and aren't rates of growth or etching.", "tables": [{"of": "From the adsorbed complex over the saddle. The molecule can desorb instead, so this doesn't rank gases by how readily they react.", "rates": [{"celsius": 100, "log10_per_second": {"r²SCAN+rVV10": -3.1, "CCSD(T) on a cluster": -6.1, "HSE06-D3(BJ)": -4.1, "rev-vdW-DF2": -2.8, "RPBE": -3.0, "ωB97M-V on a cluster": -5.9}, "spread_in_decades": 3.3}, {"celsius": 200, "log10_per_second": {"r²SCAN+rVV10": 0.1, "CCSD(T) on a cluster": -2.3, "HSE06-D3(BJ)": -0.7, "rev-vdW-DF2": 0.3, "RPBE": 0.1, "ωB97M-V on a cluster": -2.2}, "spread_in_decades": 2.6}, {"celsius": 300, "log10_per_second": {"r²SCAN+rVV10": 2.1, "CCSD(T) on a cluster": 0.1, "HSE06-D3(BJ)": 1.5, "rev-vdW-DF2": 2.3, "RPBE": 2.2, "ωB97M-V on a cluster": 0.2}, "spread_in_decades": 2.2}, {"celsius": 400, "log10_per_second": {"r²SCAN+rVV10": 3.6, "CCSD(T) on a cluster": 1.9, "HSE06-D3(BJ)": 3.0, "rev-vdW-DF2": 3.7, "RPBE": 3.6, "ωB97M-V on a cluster": 2.0}, "spread_in_decades": 1.8}]}, {"of": "Backwards from the path's end over the saddle. The molecule can desorb instead, so this doesn't rank gases by how readily they react.", "rates": [{"celsius": 100, "log10_per_second": {"r²SCAN+rVV10": -6.6, "CCSD(T) on a cluster": -9.6, "HSE06-D3(BJ)": -6.9, "rev-vdW-DF2": -6.6, "RPBE": null, "ωB97M-V on a cluster": -9.3}, "spread_in_decades": 3.0}, {"celsius": 200, "log10_per_second": {"r²SCAN+rVV10": -3.0, "CCSD(T) on a cluster": -5.3, "HSE06-D3(BJ)": -3.2, "rev-vdW-DF2": -3.0, "RPBE": null, "ωB97M-V on a cluster": -5.1}, "spread_in_decades": 2.3}, {"celsius": 300, "log10_per_second": {"r²SCAN+rVV10": -0.6, "CCSD(T) on a cluster": -2.6, "HSE06-D3(BJ)": -0.8, "rev-vdW-DF2": -0.6, "RPBE": null, "ωB97M-V on a cluster": -2.3}, "spread_in_decades": 2.0}, {"celsius": 400, "log10_per_second": {"r²SCAN+rVV10": 1.1, "CCSD(T) on a cluster": -0.6, "HSE06-D3(BJ)": 0.9, "rev-vdW-DF2": null, "RPBE": null, "ωB97M-V on a cluster": -0.4}}]}]}, "notes": ["HSE06-D3(BJ)'s exact exchange is on VASP's coarser grid (PRECFOCK = Fast). "], "states": {"about": "All of these are r²SCAN+rVV10's, unless a key names another method. An atom's number is its place in the cell, and a bonded neighbour is any atom within about 1.3 times the sum of the covalent radii, which at a saddle can be a mere contact. Energies count from the surface before the step, with any arriving gas far away. An imaginary wavenumber is from DFT's curvature along a direction that the optimiser's model gave, so its size is roughly a lower limit. Stiff vibrations are the harmonic ones above 1300 cm⁻¹, of the atoms around the reacting bonds alone. A slab's gap and edges are those of the whole thin slab at its k-points, surface states and underside included, so they aren't the material's own. Where a molecule has no bound empty level, its LUMO is a state of its box. The dipole is the whole cell's, and is positive where its positive end is on top. Bader's charges are from VASP's smooth valence density, in basins that critic2 found, and in tests lay up to 0.23 e from those of our DFT code (about 6% of Si's, and 10% of H's). ", "in_order": [{"state": "the surface before the step", "is": "a minimum", "lengths_Å": {"N109–H117": 1.01}, "stiff_vibrations_per_cm": [1559, 1594, 3431, 3468, 3578, 3613], "bonded_neighbours_Å": {"N97": "H105 1.01, H101 1.02, Si73 1.71", "N109": "H117 1.01, H113 1.02, Si81 1.71", "H117": "N109 1.01"}, "bader_charges_e": {"N97": -1.69, "N109": -1.69, "H117": 0.45}, "gap_eV": {"r²SCAN+rVV10": 5.43, "HSE06-D3(BJ)": 6.05}, "band_edges_from_the_vacuum_eV": {"r²SCAN+rVV10": {"highest_filled": -5.93, "lowest_empty": -0.5}, "HSE06-D3(BJ)": {"highest_filled": -6.7, "lowest_empty": -0.64}}, "dipole_e_Å": 1.29}, {"state": "the arriving gas", "is": "a molecule of AlC₃H₉", "lengths_Å": {"Al121–C126": 1.95}, "stiff_vibrations_per_cm": [1435, 1438, 3000, 3064, 3094], "bonded_neighbours_Å": {"Al121": "C126 1.95, C122 1.95, C130 1.95", "C126": "H127 1.09, H128 1.10, H129 1.10, Al121 1.95"}, "bader_charges_e": {"Al121": 2.25, "C126": -0.66}, "homo_lumo_gap_eV": {"r²SCAN+rVV10": 5.73, "HSE06-D3(BJ)": 6.39}}, {"state": "the adsorbed complex", "is": "a minimum off the path, the lowest that was found with the gas whole, which may lie at another site", "energy_eV": -1.56, "lengths_Å": {"Al121–C126": 1.98, "Al121–N112": 2.03, "Al121–Si84": 3.28}, "bonded_neighbours_Å": {"Si84": "O88 1.61, O79 1.61, O60 1.62, N112 1.75", "N112": "H116 1.03, H120 1.03, Si84 1.75, Al121 2.03", "Al121": "C126 1.98, C122 1.99, C130 1.99, N112 2.03", "C126": "H127 1.10, H128 1.10, H129 1.10, Al121 1.98"}, "bader_charges_e": {"Si84": 3.21, "N112": -1.79, "Al121": 2.31, "C126": -0.62, "sum over the atoms from the gas": -0.02}, "gap_eV": {"r²SCAN+rVV10": 4.52, "HSE06-D3(BJ)": 5.11}, "dipole_e_Å": 0.4, "other_bonds_since_the_reactants": "N112–Al121 formed"}, {"state": "the path's start", "is": "a minimum", "energy_eV": -1.2, "lengths_Å": {"H117–C126": 2.59, "Al121–N109": 2.08, "N109–H117": 1.02, "Al121–C126": 1.99, "Al121–N97": 4.36}}, {"state": "the saddle", "is": "a saddle", "energy_eV": -0.37, "lengths_Å": {"H117–C126": 1.46, "Al121–N109": 1.93, "N109–H117": 1.32, "Al121–C126": 2.16, "Al121–N97": 4.04}, "angles_deg": {"N109–H117–C126": 159, "Al121–C126–H117": 55, "H117–N109–Al121": 63, "C126–Al121–N109": 83}, "imaginary_wavenumber_per_cm": 1285, "bonded_neighbours_Å": {"N97": "H105 1.01, H101 1.01, Si73 1.71", "N109": "H113 1.02, H117 1.32, Si81 1.72, Al121 1.93", "H117": "N109 1.32, Al121 1.77", "Al121": "H117 1.77, N109 1.93, C122 1.96, C130 1.96, C126 2.16", "C126": "H129 1.09, H127 1.09, H128 1.10, Al121 2.16"}, "bader_charges_e": {"N97": -1.65, "N109": -1.86, "H117": 0.35, "Al121": 2.32, "C126": -0.49}, "gap_eV": {"r²SCAN+rVV10": 4.98, "HSE06-D3(BJ)": 5.47}, "dipole_e_Å": 0.95}, {"state": "the path's end", "is": "a minimum", "energy_eV": -1.76, "lengths_Å": {"H117–C126": 1.09, "Al121–N109": 1.8, "N109–H117": 3.44, "Al121–C126": 4.29, "Al121–N97": 3.59}, "bonded_neighbours_Å": {"N97": "H105 1.01, H101 1.02, Si73 1.71", "N109": "H113 1.02, Si81 1.69, Al121 1.80", "H117": "C126 1.09", "Al121": "N109 1.80, C122 1.95, C130 1.95", "C126": "H117 1.09, H129 1.09, H127 1.09, H128 1.09"}, "bader_charges_e": {"N97": -1.66, "N109": -2.02, "H117": -0.01, "Al121": 2.29, "C126": 0.04}, "gap_eV": {"r²SCAN+rVV10": 5.32, "HSE06-D3(BJ)": 5.87}, "dipole_e_Å": 1.06}, {"state": "the surface after the step", "is": "a minimum", "lengths_Å": {"Al121–N109": 1.8, "Al121–N97": 3.58}, "stiff_vibrations_per_cm": [1574, 3455, 3467, 3571], "bonded_neighbours_Å": {"N97": "H105 1.01, H101 1.02, Si73 1.71", "N109": "H113 1.02, Si81 1.70, Al121 1.80", "Al121": "N109 1.80, C122 1.95, C130 1.96"}, "bader_charges_e": {"N97": -1.66, "N109": -2.02, "Al121": 2.29}, "gap_eV": {"r²SCAN+rVV10": 5.31, "HSE06-D3(BJ)": 5.9}, "band_edges_from_the_vacuum_eV": {"r²SCAN+rVV10": {"highest_filled": -6.05, "lowest_empty": -0.74}, "HSE06-D3(BJ)": {"highest_filled": -6.73, "lowest_empty": -0.83}}, "dipole_e_Å": 1.11}, {"state": "the leaving gas", "is": "a molecule of CH₄", "lengths_Å": {"H117–C126": 1.09}, "bonded_neighbours_Å": {"H117": "C126 1.09", "C126": "H127 1.09, H128 1.09, H117 1.09, H129 1.09"}, "bader_charges_e": {"H117": 0.0, "C126": 0.0}, "homo_lumo_gap_eV": {"r²SCAN+rVV10": 9.68, "HSE06-D3(BJ)": 10.15}}]}, "structures": {"about": "Positions in Å of the reacting groups and the atoms that hold them, with the vacuum along +z. The slab is periodic in its plane, so two bonded atoms may be printed a cell apart. The minima and saddles are r²SCAN+rVV10's.", "the path's start": "Si73 5.03 7.36 12.39; Si81 5.15 12.35 12.78; N97 5.27 7.92 13.98; H101 5.01 8.86 14.25; H105 5.09 7.29 14.75; N109 4.81 11.88 14.45; H113 4.10 11.14 14.44; H117 4.29 12.66 14.84; Al121 6.15 11.67 16.01; C122 7.97 12.09 15.36; H123 8.06 13.18 15.20; H124 8.26 11.61 14.42; H125 8.72 11.81 16.11; C126 5.38 13.10 17.15; H127 5.39 14.08 16.66; H128 5.93 13.23 18.09; H129 4.33 12.90 17.45; C130 5.82 9.84 16.70; H131 6.09 9.82 17.76; H132 4.77 9.53 16.65; H133 6.41 9.05 16.22", "the saddle": "Si73 5.00 7.40 12.38; Si81 5.12 12.31 12.79; N97 5.22 8.02 13.96; H101 4.91 8.96 14.14; H105 4.96 7.42 14.74; N109 4.88 11.70 14.37; H113 3.97 11.25 14.45; H117 4.85 12.59 15.34; Al121 6.15 11.48 15.82; C122 7.98 12.07 15.42; H123 7.98 13.14 15.23; H124 8.39 11.58 14.53; H125 8.66 11.87 16.26; C126 5.15 13.22 16.62; H127 5.34 14.23 16.23; H128 5.84 13.11 17.47; H129 4.15 13.19 17.05; C130 5.71 9.93 16.94; H131 6.05 10.06 17.97; H132 4.63 9.74 16.98; H133 6.18 9.01 16.57", "the path's end": "Si73 4.99 7.41 12.37; Si81 5.11 12.27 12.80; N97 5.19 8.05 13.95; H101 4.81 8.98 14.09; H105 4.90 7.46 14.72; N109 4.99 11.53 14.32; H113 4.04 11.23 14.53; H117 5.27 14.95 14.51; Al121 6.34 11.11 15.42; C122 8.06 12.02 15.28; H123 7.91 13.11 15.39; H124 8.50 11.87 14.29; H125 8.78 11.69 16.04; C126 4.67 15.06 15.42; H127 4.12 16.01 15.38; H128 5.30 15.03 16.30; H129 3.96 14.23 15.45; C130 5.93 9.87 16.88; H131 6.08 10.34 17.86; H132 4.90 9.50 16.85; H133 6.59 8.99 16.86"}, "run_times": ["search for the step's paths with the learned potential PET-MAD and D3(BJ) (133 atoms): 3,649 s on 16 vCPUs (Intel Xeon).", "first guesses at the step's saddles with the learned potential PET-MAD and D3(BJ) (133 atoms): 322 s on 16 vCPUs (Intel Xeon).", "searches for saddles and their ends with a learned potential, and not DFT, 3 runs (133 atoms): 28 to 270 s each on one shared H100.", "relaxations with a learned potential, and not DFT, 2 runs (128 to 133 atoms): 51 to 64 s each on one shared H100.", "checks of the proposed structures with the learned potential PET-MAD and D3(BJ), 2 runs (133 atoms): 39 to 478 s each on 8 vCPUs (AMD EPYC).", "search for the lowest product with the learned potential PET-MAD and D3(BJ) (133 atoms): 547 s on 16 vCPUs (AMD EPYC).", "single points of a molecule or a capped cluster in HSE06-D3(BJ), ωB97M-V, r²SCAN+rVV10, in a triple-zeta basis, in PySCF, 7 runs (5 to 34 atoms): 11 to 272 s each on 8 vCPUs (AMD EPYC).", "CCSD(T) of a molecule or a capped cluster in a triple-zeta basis, with MP2 in a quadruple-zeta one, in PySCF, 3 runs (5 to 21 atoms): 8 to 330 s each on 8 vCPUs (AMD EPYC).", "CCSD(T) of a molecule or a capped cluster in a triple-zeta basis, with MP2 in a quadruple-zeta one, in PySCF, 4 runs (29 to 34 atoms): 1,213 to 3,816 s each on 16 vCPUs (AMD EPYC, Intel Xeon)."]}